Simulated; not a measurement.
{"formula": "Mn2Pd8P", "space_group": "Immm", "property": "plasma frequency and Fermi velocity", "method": {"name": "r²SCAN", "program": "The DFT code and BoltzTraP2 26.3.1", "known_error": "In our tests on 28 metals, its plasma frequencies missed the measured ones by 13% in the median and were mostly too high, most of all in the magnets Fe and FeSn, at 1.7 and 2.6 times the measured."}, "notes": ["BoltzTraP2 interpolated the bands from 1977 irreducible k-points. The sums over the Fermi surface are at 300 K, without spin–orbit coupling. The plasma frequency is Drude's, unscreened. All electrons are taken to have one mean free path λ, which isn't calculated. Correlations that make electrons heavier are left out.", "These are the figures of the magnetic order that is given, and can change much with that order.", "The remaining notes are on the crystal's structure and ground state.", "r²SCAN can give a metal moments that are too large, or that the real one lacks, and can choose the wrong order."], "structure": {"cell": {"a": 4.453, "b": 5.59, "c": 13.281}, "sites": [["Mn", "4i", 0, 0, 0.1881], ["Pd", "4g", 0, 0.2493, 0], ["Pd", "4j", 0.5, 0, 0.3118], ["Pd", "8l", 0, 0.2574, 0.3679], ["P", "2c", 0.5, 0.5, 0]], "relaxed_in": "r²SCAN", "starting_structure": "a calculated one from the Alexandria database"}, "values": {"plasma_frequency_eV": 3.37, "rms_fermi_velocity_1e5_m_per_s": 4.52, "resistivity_times_mean_free_path_1e-16_ohm_m2": 20.8, "lowest_plasma_frequency_eV": 2.56, "highest_plasma_frequency_eV": 3.88, "resistivity_times_mean_free_path_along_best_axis_1e-16_ohm_m2": 15.9, "resistivity_times_mean_free_path_along_worst_axis_1e-16_ohm_m2": 32.9}, "ground_state": {"method": "r²SCAN", "program": "dft", "energy_above_hull_meV_per_atom": 60, "magnetic_order": "antiferromagnetic"}, "notes_on_the_results": {"notes": ["The plasma frequency is 3.88 eV along a, 3.55 along b and 2.56 along c, with a root mean square of 3.37. On their own k-mesh, these sums have 0.32 states per eV and atom at the Fermi level.", "The resistivity times λ is 15.9 × 10⁻¹⁶ Ω m² along a, 19.5 along b and 32.9 along c, with a harmonic mean of 20.8."]}, "run_times": {"this_property": ["r²SCAN single point with band energies, 25 runs (22 atoms, 270 k-points, spin-polarised): from 38 s (bands at 54 k-points) to 3.2 min (bands at 160 k-points) on 16 vCPUs, summing to 41 min.", "BoltzTraP2, band interpolation and Boltzmann transport, 5 runs (22 atoms, 24 bands): from 4 s (54 irreducible k-points) to 35 s (1,977 irreducible k-points) on 4 vCPUs (Intel Xeon), summing to 60 s.", "Together these used 11 vCPU-hours."]}}